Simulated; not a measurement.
{"formula": "CsTlFe2I8", "space_group": "P-3", "property": "refractive index and optical absorption", "method": {"name": "r²SCAN+U+rVV10 by independent particles, moved to HSE06's gap, without excitons, local fields, phonons or spin–orbit coupling", "program": "dft", "known_error": "We have no test on magnets, and in our tests on 54 other crystals with direct gaps over 1.2 eV, it missed the refractive index measured below the gap by 3% on average."}, "notes": ["Spin–orbit coupling, which is left out, narrows the band gap by an estimated 0.11 eV, and may move the onsets by as much.", "The onsets share the error of HSE06's gap. In our tests on 44 magnetic insulators of 3d metals, HSE06 missed the measured gap, mostly an edge of absorption, by 0.7 eV on average, and was usually too wide.", "The remaining notes are on the crystal's structure and ground state.", "In our tests on five chlorides and bromides, the gap in r²SCAN with a U was up to 1.5 eV too narrow.", "With spin–orbit coupling a gap in r²SCAN+U+rVV10 is usually too narrow, so it needn't be nearer the real one than the gap without.", "r²SCAN+U+rVV10 can choose the wrong magnetic order, or give one to a crystal that really has none."], "caution": "Some of these results are doubtful; see the notes after them.", "values": {"refractive_index_at_long_wavelengths": 2.18, "electronic_permittivity": 4.74, "refractive_index_at_589_nm": 2.96, "refractive_index_at_589_nm_by_polarisation": {"across c": 2.94, "along c": 3.01}, "birefringence_at_long_wavelengths": 0.015, "birefringence_at_589_nm": 0.176, "abbe_number": null, "onset_of_direct_absorption_at_1_per_μm_eV": 2.04, "onset_above_band_gap_eV": 0.09, "onset_of_direct_absorption_at_10_per_μm_eV": 2.13, "direct_absorption_at_589_nm_per_μm": 7.5, "efficiency_of_an_ideal_solar_cell_0.5_μm_thick_by_direct_absorption_percent": 20.6}, "structure": {"cell": {"a": 7.395, "c": 11.052}, "sites": [["Cs", "1a", 0, 0, 0], ["Tl", "1b", 0, 0, 0.5], ["Fe", "2d", "1/3", "2/3", 0.2338], ["I", "2d", "1/3", "2/3", 0.0028], ["I", "6g", -0.0074, 0.3499, 0.3048]], "relaxed_in": "r²SCAN+U+rVV10 (U = 2.5 eV on Fe)", "starting_structure": "a calculated one from the Alexandria database"}, "ground_state": {"method": "r²SCAN+U+rVV10", "program": "dft", "energy_above_hull_meV_per_atom": 58, "magnetic_order": "antiferromagnetic"}, "notes_on_the_results": {"notes": ["Every transition is moved up by 0.65 eV, which makes the least direct gap 2.04 eV, as in HSE06. The band gap in HSE06 is 1.96 eV, and without phonons nothing is absorbed between the two.", "The transition across r²SCAN+U+rVV10's least direct gap is weak: its Kane energy 2|p|²/m is 0.02 eV, as a mean over polarisations (0.02 across c and 0.00 along c). No transition at that point up to 3.0 eV higher has a mean Kane energy of 1 eV. But absorption is strong just above that gap, so the transition across the least direct gap doesn't describe the edge.", "The polarisations' onsets lie close together: their spread, from where one reaches 1 per μm to where all do, is 0.01 eV.", "Up to 9 eV, the mean ε₂, smoothed by 0.1 eV, has peaks of 2.8 at 2.2 eV, 4.0 at 2.7 eV, 5.6 at 5.6 eV and 5.0 at 7.7 eV.", "Light of 589 nm lies above the direct gap, so the index there is the real part of a complex one, which we haven't tested and which can change fast with the wavelength. The mean index rises by 0.2856 from 656 to 486 nm, for an Abbe number of 6.9, which doesn't count, since the crystal absorbs at or near those wavelengths.", "Sunlight (AM1.5G) offers 15.6 mA/cm² above the band gap of 1.96 eV, of which a film 500 nm thick on a mirror, with no reflection at its front, absorbs 13.6 by direct transitions. With only the radiative loss of a perfect absorber with that gap, a film's efficiency would be 20.6%.", "In a magnet one shift for all transitions is crude, and those within an ion's own shell, which colour many such crystals, are missing. Its magnetic order, with its orbitals, has less symmetry than the given structure, and so adds to any difference between polarisations. Domains, or warmth, would average that part out. If p, d or f levels of Tl and I form a band edge, spin–orbit coupling mixes them, which can brighten a weak or forbidden transition, though not one that parity forbids.", "The order of its spins splits polarisations that the given structure makes alike, so the spread of the onsets is unsure, and the birefringence may owe something to that order.", "The remaining notes are on the crystal's structure and ground state.", "In its magnetic order, a distortion shifts atoms by up to 0.02 Å, which is averaged out in the structure that is given.", "The ground state's band edges weren't searched for again with spin–orbit coupling, so its gap with that may be too wide."]}, "run_times": {"this_property": ["HSE06 single point with band energies (24 atoms, 8 k-points, bands at 6 k-points, spin-polarised): 3.0 min on 32 vCPUs (Intel Xeon).", "r²SCAN+U+rVV10 single point with independent-particle optics (24 atoms, 48 k-points, 382 bands, k·p interpolation between the k-points, spin-polarised): 5.1 min on 16 vCPUs (AMD EPYC).", "r²SCAN+U+rVV10 single point with independent-particle optics (24 atoms, 48 k-points, 1 k-point for the optics, 64 empty bands, spin-polarised): 3.9 min on 16 vCPUs (Intel Xeon).", "Together these used 4.0 vCPU-hours."]}}